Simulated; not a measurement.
{"formula": "RbMgScBr6", "space_group": "P-31c", "property": "band gap", "method": {"name": "HSE06, without phonons or spin–orbit coupling, but for the values that name the coupling", "program": "dft"}, "notes": ["The change that spin–orbit coupling makes to the gap is from HSE06 made self-consistent with it."], "structure": {"cell": {"a": 6.862, "c": 14.996}, "sites": [["Rb", "2b", 0, 0, 0], ["Mg", "2c", "1/3", "2/3", 0.25], ["Sc", "2d", "2/3", "1/3", 0.25], ["Br", "12i", 0.0017, 0.3703, 0.6479]], "relaxed_in": "r²SCAN+rVV10", "starting_structure": "a calculated one from the Alexandria database"}, "values": {"band_gap_eV": 4.75, "gap_type": "direct", "valence_top_at": "Γ", "conduction_bottom_at": "Γ", "least_direct_gap_eV": 4.75, "band_gap_with_spin_orbit_eV": 4.57, "least_direct_gap_with_spin_orbit_eV": 4.57}, "ground_state": {"method": "r²SCAN+rVV10", "program": "dft", "energy_above_hull_meV_per_atom": 28, "band_gap_eV": 3.76, "magnetic_order": "none"}, "notes_on_the_results": {"on_the_method": {"known_error": "In our tests on ten ionic halides to which it gave 4 to 6 eV, HSE06 was 1.1 to 2.6 eV narrower than the measured band gap."}}, "run_times": {"this_property": ["HSE06 single point with band energies (18 atoms, 12 k-points, bands at 2 k-points): 26 s on 16 vCPUs (AMD EPYC).", "r²SCAN+SOC single point with band energies (18 atoms, 12 k-points, with a search for the band edges over many further k-points): 16 s on 16 vCPUs (AMD EPYC).", "HSE06+SOC single point (18 atoms, 12 k-points): 71 s on 16 vCPUs (AMD EPYC).", "r²SCAN single point, 2 runs (18 atoms): 12 s (32 k-points) and 19 s (75 k-points) on 4 vCPUs.", "r²SCAN single point with band energies (18 atoms, 32 k-points, bands at 28 k-points): 10 s on 16 vCPUs (AMD EPYC).", "r²SCAN single point with band energies (18 atoms, 32 k-points, bands at 9 k-points): 23 s on 4 vCPUs (Intel Xeon).", "Together these used 36 vCPU-minutes."]}}